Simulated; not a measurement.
{"guest": "Ni", "face": "tetragonal WSi₂(112)", "about": "Ni in place of W, from the face inwards. That bears on whether it gathers at the face of a growing film of WSi2, or is buried in it. The face was cut from the crystal with a = 3.23, c = 7.86 Å, with Si outermost. Its outer atoms shift off their symmetric places, in patterns that lie within 0.02 eV a cell of one another.", "method": "Plane-wave PAW DFT in VASP 6.6.1, with its usual datasets at 450 eV. rev-vdW-DF2 made the structures, from the proposals of the learned potential PET-MAD. RPBE, BEEF-vdW and r²SCAN+rVV10 are single points on those, with all lengths scaled to each one's own lattice. The face is an ideal one, in a small cell with no other defect, and energies are electronic unless they say otherwise. The slab is W20Si48, 10.4 Å thick with its lowest 20 atoms held, in a cell of 0.83 nm² by 24 Å. Its k-mesh is 3×2 shifted for structures and 4×4 shifted for energies, which are extrapolated from a Gaussian smearing of 0.2 eV, and have a dipole correction. The slab's runs have no spin, and each state was tested for a magnet from one start in rev-vdW-DF2. Against rev-vdW-DF2's, lengths are +0.5% in RPBE, +0.0% in BEEF-vdW, -0.6% in r²SCAN+rVV10. The guest is counted from ferromagnetic solid Ni, and the atom that it replaces from solid W, which needn't be in equilibrium with this compound.", "search": "One W atom was replaced in each of 3 of its planes. At each site, PET-MAD relaxed 32 starts up to 1.5 Å off the site, and DFT the lowest one or two that stayed within 2.4 Å of it and left the other atoms on theirs. Any structure in which whole planes of the film had slid was set aside, even if lower, since these values are for the unfaulted film. The guest may be lower between the atoms, on top of the face, or where a neighbour has filled the site, none of which is sought here, and nor is any barrier.", "known_errors": ["Our check against measurements, mostly quoted ones, had only lone atoms in pure metals, with no halogen and only two on a lattice site. It added the interstitials' zero-point energies. For the deepest H's energy against the enthalpy of solution in the bulk, in 14 cases (H), rev-vdW-DF2 was off by a mean 0.11 eV (24% of their mean size), and by 21% in the changes between them, which met our mark. The first figure is 42% in RPBE, 52% in BEEF-vdW and 23% in r²SCAN+rVV10. For the face's state against the deepest, beside the enthalpy of segregation, in 15 cases (C, S, Si and H), rev-vdW-DF2 was off by a mean 0.29 eV (23% of their mean size), and by 56% in the changes between them, which missed our mark. The first figure is 25% in RPBE, 25% in BEEF-vdW and 30% in r²SCAN+rVV10. Those on a lattice site were off by 0.70 eV (50%) and 0.75 eV (79%), against measurements that we had marked beforehand as weak.", "In random samples, the differences between a case's states and tops moved by a mean 0.01 eV (1% of their mean size) and at most 0.10 eV, in 174 cases, with two more k-points each way in rev-vdW-DF2. Lone atoms' formation energies then moved by a mean 0.01 eV (1% of their mean size) and at most 0.14 eV, in 171 cases. The Bader charges' grid wasn't tested.", "Our DFT code, a second code with its own datasets, differed on the energies between states and tops by a mean 0.02 eV (1% of their mean size) and at most 0.14 eV, in 122 cases, and in r²SCAN+rVV10 by a mean 0.02 eV (1% of their mean size) and at most 0.15 eV, in 122 cases. It didn't repeat the formation energies.", "On lattice sites, a larger slab moved those differences in rev-vdW-DF2 by a mean 0.11 eV (13% of their mean size) and at most 0.53 eV, in 18 cases, and the formation energies by a mean 0.09 eV (5% of their mean size) and at most 0.59 eV, in 20 cases.", "Between the atoms, a larger slab moved those differences in rev-vdW-DF2 by a mean 0.08 eV (4% of their mean size) and at most 0.37 eV, in 9 cases, and the formation energies by a mean 0.05 eV (4% of their mean size) and at most 0.20 eV, in 9 cases.", "With three times the starts, on the same potential, 1 of 119 states and 1 of 15 tops were new or over 0.05 eV lower."], "sites": [{"site_under_the_outermost_atoms_Å": 1.2, "the_guest_lies": "in the site", "formation_energy_eV": {"rev-vdW-DF2": 0.64, "RPBE": 0.69, "BEEF-vdW": 0.68, "r²SCAN+rVV10": 0.91, "range": "0.27 eV, 37% of their mean size", "signs": "agree"}, "energy_over_that_at_5.1_Å_eV": {"rev-vdW-DF2": -0.69, "RPBE": -0.6, "BEEF-vdW": -0.69, "r²SCAN+rVV10": -0.67, "range": "0.09 eV, 14% of their mean size", "signs": "agree"}, "in_rev-vdW-DF2": {"move_off_the_site_Å": 0.28, "height_over_the_clean_face's_outermost_atoms_Å": -1.48, "nearest_neighbours_Å": {"Si": [2.36, 2.45, 2.51, 2.54, 2.54, 2.64, 2.67, 2.67, 2.84]}, "bader_charge_e": -0.33, "largest_move_of_a_film_atom_Å": 0.18, "it_and_its_neighbours_Å": "Ni 0.00 0.00 -1.48; Si 0.00 -0.05 -3.84; Si 0.00 2.24 -2.47; Si 0.00 -2.29 -2.50; Si -2.28 1.10 -1.67; Si 2.28 1.10 -1.66; Si 0.00 2.07 0.16; Si 2.20 -1.14 -0.49; Si -2.19 -1.14 -0.49; Si 0.00 -2.33 0.14"}}, {"site_under_the_outermost_atoms_Å": 3.1, "the_guest_lies": "in the site", "formation_energy_eV": {"rev-vdW-DF2": 0.8, "RPBE": 0.77, "BEEF-vdW": 0.84, "r²SCAN+rVV10": 0.99, "range": "0.22 eV, 26% of their mean size", "signs": "agree"}, "energy_over_that_at_5.1_Å_eV": {"rev-vdW-DF2": -0.53, "RPBE": -0.53, "BEEF-vdW": -0.52, "r²SCAN+rVV10": -0.59, "range": "0.07 eV, 13% of their mean size", "signs": "agree"}, "in_rev-vdW-DF2": {"move_off_the_site_Å": 0.27, "height_over_the_clean_face's_outermost_atoms_Å": -3.41, "nearest_neighbours_Å": {"Si": [2.38, 2.45, 2.49, 2.5, 2.54, 2.54, 2.69, 2.7]}, "bader_charge_e": -0.3, "largest_move_of_a_film_atom_Å": 0.4, "it_and_its_neighbours_Å": "Ni 0.00 0.00 -3.41; Si 0.00 -0.01 -5.79; Si 0.00 -2.24 -4.42; Si 0.00 0.00 -0.92; Si 0.00 2.28 -4.42; Si -2.25 1.13 -3.77; Si 2.25 1.13 -3.77; Si -2.28 -1.14 -2.54; Si 2.28 -1.14 -2.53"}}, {"site_under_the_outermost_atoms_Å": 5.1, "the_guest_lies": "in the site", "formation_energy_eV": {"rev-vdW-DF2": 1.33, "RPBE": 1.29, "BEEF-vdW": 1.36, "r²SCAN+rVV10": 1.58, "range": "0.29 eV, 21% of their mean size", "signs": "agree"}, "in_rev-vdW-DF2": {"move_off_the_site_Å": 0.07, "height_over_the_clean_face's_outermost_atoms_Å": -5.18, "nearest_neighbours_Å": {"Si": [2.55, 2.57, 2.59, 2.6, 2.61, 2.62, 2.63, 2.65, 2.66, 2.68]}, "bader_charge_e": -0.16, "largest_move_of_a_film_atom_Å": 0.13, "it_and_its_neighbours_Å": "Ni 0.00 0.00 -5.18; Si 0.01 0.02 -7.73; Si 0.01 -2.23 -6.46; Si -2.26 1.13 -5.75; Si 2.27 1.13 -5.75; Si 0.01 0.02 -2.56; Si -2.27 -1.07 -4.42; Si 2.28 -1.07 -4.42; Si 0.01 2.31 -6.46; Si 0.01 -2.26 -3.78; Si 0.01 2.28 -3.77"}}], "run_times": ["rev-vdW-DF2 single points on a crystal at several volumes in VASP, 3 runs (1 to 3 atoms): 327 to 403 s each on 16 vCPUs (AMD EPYC, Intel Xeon).", "RPBE single points on a crystal at several volumes in VASP, 3 runs (1 to 3 atoms): 21 to 76 s each on 16 vCPUs (AMD EPYC, Intel Xeon).", "BEEF-vdW single points on a crystal at several volumes in VASP, 3 runs (1 to 3 atoms): 228 to 552 s each on 16 vCPUs (AMD EPYC, Intel Xeon).", "r²SCAN+rVV10 single points on a crystal at several volumes in VASP, 3 runs (1 to 3 atoms): 94 to 250 s each on 16 vCPUs (AMD EPYC).", "a search with the learned potential PET-MAD, 4 runs (68 atoms): 70 to 108 s each on 16 vCPUs (AMD EPYC).", "rev-vdW-DF2 relaxation of a slab in VASP, with the learned potential PET-MAD choosing the steps, 5 runs (68 atoms): 424 to 875 s each on 16 vCPUs (AMD EPYC, Intel Xeon).", "rev-vdW-DF2 single point on a slab in VASP, with Bader's charges by critic2, 4 runs (68 atoms): 570 to 656 s each on 16 vCPUs (AMD EPYC, Intel Xeon).", "RPBE, BEEF-vdW and r²SCAN+rVV10 single points on a slab in VASP, 4 runs (68 atoms): 3,097 to 3,219 s each on 16 vCPUs (AMD EPYC, Intel Xeon).", "rev-vdW-DF2 test for spin in VASP, 4 runs (68 atoms): 981 to 1,064 s each on 16 vCPUs (AMD EPYC, Intel Xeon)."]}